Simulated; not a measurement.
{"material": "amorphous Ti₄₈Ta₂₅Nb₇Te₂₀ oxide", "nominal_atomic_percent": {"Nb": 2.22, "O": 68.35, "Ta": 7.91, "Te": 6.33, "Ti": 15.19}, "how_its_cells_were_made": "The learned potential PET-MAD-S 1.6 cooled 6 melts of about 99 atoms (starting temperature 2900 to 3900 K) at 64 to 86 K/ps, with its pressure corrected to DFT's, to 45% of their starting temperature, and then to 300 K in a few ps. VASP, in r²SCAN+rVV10 without spin, then relaxed each glass's atoms and volume at 0 K. Springs kept the hot anions from pairing. So fast a quench leaves more disorder than a real glass has, and the composition may really crystallise or unmix.", "cell": "Number 4 of 6. One cell's values scatter about the glass's.", "atoms_in_the_cell": {"Nb": 3, "O": 67, "Ta": 7, "Te": 6, "Ti": 15}, "structure": {"method": "A learned potential's quench, last relaxed in r²SCAN+rVV10 by our DFT code.", "cubic_cell_side_angstrom": 10.748, "positions_angstrom": {"Nb": [[4.87, 10.54, 5.03], [10.68, 7.95, 6.92], [6.36, 5.12, 7.92]], "O": [[1.67, 8.52, 1.82], [10.08, 9.4, 7.96], [6.05, 6.96, 0.75], [3.29, 7.01, 5.01], [10.18, 7.07, 1.91], [6.58, 3.81, 6.46], [7.55, 8.91, 2.03], [6.76, 6.86, 8.77], [4.11, 9.12, 10.66], [10.21, 10.1, 1.48], [0.54, 4.45, 9.07], [9.06, 2.31, 7.43], [5.44, 5.61, 3.71], [5.09, 0.72, 3.05], [8.19, 4.64, 8.39], [3.19, 1.26, 4.86], [1.87, 8.0, 7.6], [10.21, 1.05, 9.17], [5.71, 1.24, 5.96], [3.24, 9.65, 4.19], [8.29, 2.26, 4.93], [1.85, 2.61, 2.46], [3.41, 4.75, 5.97], [9.95, 5.09, 4.6], [1.78, 4.9, 3.66], [0.22, 1.23, 4.07], [5.97, 0.21, 0.76], [4.52, 2.77, 1.69], [0.75, 9.72, 5.8], [8.05, 1.05, 2.17], [5.26, 6.29, 6.81], [8.95, 8.52, 0.05], [8.01, 0.56, 10.23], [3.36, 6.42, 2.47], [9.36, 3.44, 10.38], [4.44, 8.51, 2.33], [3.9, 3.39, 4.09], [3.89, 5.2, 0.35], [0.78, 4.76, 1.17], [9.54, 8.09, 5.45], [1.13, 9.31, 10.0], [0.36, 6.66, 10.22], [8.53, 5.93, 0.13], [7.21, 8.13, 6.4], [9.77, 6.67, 7.96], [1.11, 3.2, 5.88], [9.19, 10.32, 4.06], [6.44, 2.69, 0.19], [4.82, 9.32, 6.38], [6.15, 9.8, 8.77], [2.8, 5.48, 8.4], [0.95, 7.29, 3.92], [5.32, 4.26, 9.09], [8.33, 0.03, 6.62], [6.53, 9.81, 4.47], [7.96, 6.09, 2.79], [3.31, 2.39, 7.49], [2.98, 0.44, 1.64], [2.68, 3.36, 10.23], [4.39, 1.61, 9.83], [6.88, 1.87, 8.44], [9.93, 3.17, 2.58], [4.11, 7.71, 8.3], [1.06, 6.07, 6.35], [2.74, 7.17, 10.44], [6.93, 3.41, 2.87], [3.13, 10.53, 8.42]], "Ta": [[9.61, 5.36, 9.51], [5.92, 8.2, 7.74], [2.76, 8.85, 9.19], [2.73, 8.03, 3.4], [0.12, 8.4, 0.64], [2.03, 5.36, 10.06], [0.24, 5.75, 3.13]], "Te": [[0.47, 2.87, 1.22], [0.36, 10.1, 4.01], [10.67, 4.59, 6.36], [10.13, 0.53, 7.32], [7.13, 4.91, 3.99], [2.65, 1.59, 9.04]], "Ti": [[8.68, 2.16, 9.33], [8.06, 9.37, 5.36], [3.63, 5.23, 4.09], [2.95, 2.92, 5.75], [4.6, 3.5, 10.72], [6.32, 1.96, 1.84], [9.17, 1.66, 3.54], [4.28, 7.13, 0.9], [7.21, 2.11, 6.53], [6.19, 0.64, 9.65], [3.42, 1.81, 2.96], [4.42, 10.16, 1.48], [7.81, 7.21, 1.27], [3.22, 6.5, 6.91], [8.41, 10.12, 1.03]]}}, "density": {"method": "The volume that VASP's r²SCAN+rVV10 gave after the learned potential's quench.", "known_error": "It was 4% from the measured density (root mean square) in 45 oxide glasses and dense films.", "g_per_cm3": 5.48}, "thermal_conductivity": {"method": "Calculated by the harmonic theory of Allen and Feldman, in r²SCAN+rVV10 without spin, by our plane-wave PAW DFT code. That relaxed the cell's atoms again at its volume, to 0.003 eV/Å, and found its force constants by perturbation theory, at 500 eV and Γ. They were interpolated to 4×4×4 wavevectors, with the long-ranged forces of the Born charges. A mode's diffusivity sums its couplings to the others by the heat flux, and we gave that sum's delta function a Gaussian's standard deviation of 1.2 meV, which is four spacings of the lower half of the modes. The modes have Bose–Einstein statistics, and the structure is frozen at every temperature. Anharmonicity, the long free paths of sound waves, any electrons' heat and a film's interfaces are left out.", "known_error": "It usually reads low, and it failed its check on films. For about 55 bulk oxide glasses at room temperature, it gave a median 0.8 of the measured value, and 0.65 to 1.1 for eight in ten. About a quarter of those were measured as diffusivities, which we multiplied by our own heat capacities. For 19 oxide and nitride films the median was 0.8 too, but that range was 0.5 to 1.6, and it predicted the changes between one laboratory's films no better than assuming none. In–Zn and In–Ga–Zn oxides read 0.45 to 0.75, and no oxide of Hf or Zr could be checked. Other temperatures are nearly unchecked, and the cold values can be much lower still, as Si₃N₄'s was at 100 K.", "cautions": ["Some of these results are doubtful; see the notes after them."], "at_300_k_w_per_m_k": 0.852, "along_x_y_and_z_at_300_k_w_per_m_k": [0.826, 0.891, 0.839], "by_temperature_w_per_m_k": {"100 K": 0.394, "150 K": 0.564, "200 K": 0.691, "250 K": 0.784, "300 K": 0.852, "400 K": 0.94, "500 K": 0.99, "600 K": 1.02}, "notes_on_the_results": {"cautions": ["In this cell, some interpolated modes away from Γ are imaginary, and are left out."]}}, "dielectric_response": {"method": "Perturbation theory in r²SCAN+rVV10 by our DFT code, on a shifted 2×2×2 mesh, with the ions' part from the harmonic modes at Γ. One soft mode can dominate that part in a cell.", "known_error": "These weren't themselves checked against measurements. In 356 oxide cells both constants were a median 2% above those of a method in VASP, whose static constant erred by about 25% against measured oxides. That one was 1.6 to 1.8 times too high for five of nine films with much La or Zr, and only 0.4 to 0.6 of the four highest measured constants, those of Nb₂O₅, SrTa₂O₆, LaLuO₃ and a bismuth borate.", "electronic_dielectric_constant": 5.13, "static_dielectric_constant": 27.4, "mean_born_charges_e": {"Nb": 6.58, "O": -2.55, "Ta": 6.57, "Te": 4.38, "Ti": 5.26}}, "run_times": ["r²SCAN+rVV10 relaxation, perturbation theory with a field and Allen–Feldman sums in our DFT code (98 atoms): 521 s on 16 vCPUs (AMD EPYC)."]}